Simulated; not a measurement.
{"material": "amorphous Ta₂O₅", "defect": "interstitial Zn", "method": "These results are calculated by density functional theory, in the hybrid HSE06 unless a key names another functional. The film is modelled by 6 periodic cells, with no surface, which were chosen from 8 for a low energy and a wide gap. First the learned potential PET-MAD-S 1.6 quenched them from the melt at about 70 K/ps, with springs to keep hot anions from pairing. r²SCAN then aged each by keeping whichever of over 100 local disturbances lowered it, and r²SCAN+rVV10 relaxed it to zero stress. Plain r²SCAN then relaxed its atoms once more. Each site is a random hollow of a cell. The film only relaxes about the defect, and isn't melted or annealed with it, so an impurity that was there during growth may be bonded otherwise. The search can move the defect by a bond or more, and to another place at each charge. Our plane-wave PAW DFT code relaxed each charge at fixed volume and spin, first in r²SCAN (500 eV) from distorted starts and from the neighbouring charges' structures, and then in HSE06 (450 eV) from the best of those, at Γ. Spin–orbit coupling and zero-point motion are left out. Charged cells have Kumagai and Oba's correction, and vertical levels that of Gake et al., both in our own code, with the film's dielectric constants from perturbation theory in r²SCAN, at Γ in one to three of its cells.", "known_error": "In our tests, mostly on vacancies, H and main-group guests in oxides and nitrides, a site's thermodynamic level in HSE06 moved by 0.05 eV in VASP at the same structures (root mean square), by 0.2 in a cell four times as large, and by 0.2 with 60% more starts, which moved a mean of six sites by 0.1. Most hardly moved, and a few by 1 eV or more. Those starts moved HSE06's vertical levels by 0.4 eV, and formation energies in both HSE06 and r²SCAN by 0.2, apart from two sites in Si₃N₄. Where we compared them, HSE06's gaps of such cells lay from about 1.5 eV under measured ones (SiO₂ and AlN) to about 1 over (Nb₂O₅), so whether a level near an edge is in a real film's gap isn't settled.", "check_against_measurements": "In HSE06, eleven vertical levels in amorphous oxides were 0.9 eV from measured absorption, photoemission and detrapping energies (root mean square), which misses our bar of 0.6, though an absorption also has the attraction that these leave out. The error in a change was 1.2 eV, against 2.1 for predicting none. HSE06's thermodynamic levels in two silicate glasses failed against redox potentials in melts: under 80% of pairs were in order, and changes were worse than predicting none. A melt compensates each charge and these cells don't, and the errors follow the defect's charge, by about 1 eV for each unit.", "definitions": "A level is the Fermi level at which two relaxed charges are equal in energy, whatever barrier lies between them. A vertical level keeps the atoms of its first charge, and has no attraction between electron and hole. Each method's edges are its own highest filled and lowest empty levels of the same cell with nothing added. They can be tail states, and they and the film's own traps can lie on the miscoordinated atoms that a fast quench leaves. U is the level at which a charge gains an electron less that at which it loses one. It is given only at sites where every carrier is on or beside the defect, and the spin on the Zn changes in both steps with no bond between anions made or broken, so its mean needn't be the difference of the mean levels. A carrier counts as spread if under about half of it lies in a sphere of 15 atoms' volume. So small a cell can't hold a shallow, hydrogen-like state. A state with no unpaired electron is spin-restricted. Each method has its own state of each charge, which is the lowest that it found, except that one with a spread carrier has to be 0.7 eV lower to count, and one with a carrier trapped elsewhere 0.5 eV. Charges that weren't tried can be lower, as the film itself can trap further carriers. A bond is any contact within 0.45 Å of the covalent radii's sum that no third atom bridges at over 80°. Formation energies have the Fermi level at the method's own valence edge, and exchange atoms with hcp Zn. They leave out what the glass itself gained, where undoing the defect shows a gain. If the Zn held all the change, its formal valence would be the charge. An atom's spin or share is that in its Voronoi cell.", "charges_tried": ["+2", "+1", "0"], "site": "3 of 6", "place_angstrom": [6.29, 1.15, 3.82], "the_host_cells_atoms_by_number_of_bonds_in_r2scan": {"O": {"2": 53, "3": 22}, "Ta": {"5": 11, "6": 16, "7": 3}}, "structure_before_relaxing_made_from_the_r2scan_host": {"lattice_angstrom": [[11.624, -0.407, 0.183], [-0.397, 11.579, -0.076], [0.184, -0.077, 10.814]], "positions_angstrom": {"O1": [2.91, 5.74, 5.23], "O2": [9.47, 3.87, 9.41], "O3": [9.46, 6.57, 5.04], "O4": [4.05, 11.35, 11.11], "O5": [1.87, 8.79, 4.01], "O6": [4.8, 4.68, 3.79], "O7": [8.58, 9.22, 6.25], "O8": [9.9, 10.97, 2.96], "O9": [0.18, 5.49, 5.6], "O10": [2.19, 9.93, 1.69], "O11": [-0.23, 8.32, 6.18], "O12": [9.39, 3.57, 1.46], "O13": [-0.16, 4.14, 3.32], "O14": [2.23, 11.22, 5.72], "O15": [3.24, 1.93, 1.43], "O16": [4.48, 6.99, 6.96], "O17": [4.44, 8.81, 9.88], "O18": [5.48, 8.97, 5.09], "O19": [1.56, 3.87, 1.14], "O20": [4.92, 6.21, 9.63], "O21": [5.24, 0.93, 8.6], "O22": [9.74, 9.31, 0.92], "O23": [8.48, 1.84, 3.33], "O24": [10.16, 2.31, 7.24], "O25": [7.59, 8.34, 3.46], "O26": [4.18, 1.59, 3.75], "O27": [10.09, -0.37, 7.92], "O28": [4.41, 3.44, 9.27], "O29": [1.49, 6.33, 2.96], "O30": [11.2, 1.51, 1.53], "O31": [-0.09, 6.08, 8.19], "O32": [5.13, 4.33, 6.66], "O33": [-0.27, 8.4, 2.58], "O34": [5.94, 2.55, 2.35], "O35": [7.23, 10.84, 2.43], "O36": [6.73, 3.68, 8.77], "O37": [1.76, 13.21, -1.05], "O38": [2.32, 7.27, 9.05], "O39": [6.88, 7.98, 7.79], "O40": [6.9, 8.16, 10.64], "O41": [7.65, 4.67, 3.51], "O42": [7.25, 4.02, 0.59], "O43": [9.58, 0.05, 10.85], "O44": [4.47, 10.83, 3.06], "O45": [11.07, 4.9, 0.4], "O46": [9.02, 6.4, 2.07], "O47": [0.69, 7.58, 11.17], "O48": [9.08, 4.74, 6.98], "O49": [2.39, 8.75, 6.8], "O50": [6.99, 10.84, 4.9], "O51": [8.37, 1.56, 9.04], "O52": [4.29, 4.05, 0.85], "O53": [3.9, 2.04, 6.41], "O54": [9.53, 7.35, 7.84], "O55": [-0.35, 10.74, 5.89], "O56": [5.95, 5.96, 11.87], "O57": [0.88, 0.93, 7.91], "O58": [3.18, -1.08, 8.9], "O59": [7.08, 11.04, 7.51], "O60": [3.07, 7.34, 1.13], "O61": [5.25, 8.53, 2.11], "O62": [0.72, -0.31, 0.19], "O63": [7.61, 5.75, 9.79], "O64": [0.04, 9.92, 8.49], "O65": [0.96, 2.04, 5.49], "O66": [4.92, 9.73, 7.63], "O67": [6.52, 6.42, 5.03], "O68": [2.02, 0.41, 3.39], "O69": [6.92, -0.78, 10.13], "O70": [1.96, 4.55, 9.61], "O71": [7.03, 2.34, 6.74], "O72": [9.84, 0.5, 5.37], "O73": [8.9, 9.35, 9.11], "O74": [9.72, 6.78, 10.38], "O75": [2.49, 3.43, 3.85], "Ta76": [10.29, 7.63, 1.27], "Ta77": [10.3, 11.22, 1.13], "Ta78": [0.98, 6.12, 9.67], "Ta79": [8.75, 0.09, 3.91], "Ta80": [5.81, 4.73, 10.26], "Ta81": [4.82, 5.68, 5.52], "Ta82": [10.14, 9.24, 7.38], "Ta83": [10.43, 6.03, 6.7], "Ta84": [1.26, 9.54, 5.57], "Ta85": [11.37, 3.35, 1.74], "Ta86": [1.44, 5.05, 4.26], "Ta87": [9.15, 4.9, 10.83], "Ta88": [5.32, 2.56, 7.62], "Ta89": [5.12, -0.74, 9.55], "Ta90": [1.64, 8.18, 2.1], "Ta91": [2.95, 3.08, 10.59], "Ta92": [7.98, 7.63, 9.27], "Ta93": [4.91, 7.6, 0.51], "Ta94": [6.03, 9.7, 3.36], "Ta95": [8.53, -0.27, 9.2], "Ta96": [7.65, 3.27, 2.39], "Ta97": [1.54, -0.26, 9.19], "Ta98": [6.67, 9.5, 6.53], "Ta99": [4.18, 3.25, 2.73], "Ta100": [2.67, 1.37, 5.02], "Ta101": [3.47, 0.06, 2.2], "Ta102": [11.16, 0.83, 6.7], "Ta103": [8.04, 6.6, 3.88], "Ta104": [8.47, 3.08, 7.84], "Ta105": [3.69, 8.22, 8.07], "Zn106": [6.29, 1.15, 3.82]}}, "gap_in_hse06_ev": 4.79, "gap_in_r2scan_ev": 3.71, "levels": [{"charges": "+2/+1", "above_valence_edge_in_hse06_ev": 4.51, "below_conduction_edge_in_hse06_ev": 0.28, "above_valence_edge_in_r2scan_ev": 3.66, "notes_on_hse06": ["Here a carrier lies mainly on the film's atoms beyond the defect's first neighbours at charge +1, in a trap that the film has anyway or that the defect made."]}, {"charges": "+1/0", "above_valence_edge_in_hse06_ev": 4.15, "below_conduction_edge_in_hse06_ev": 0.64, "above_valence_edge_in_r2scan_ev": 3.2, "notes_on_hse06": ["Here a carrier lies mainly on the film's atoms beyond the defect's first neighbours at charge +1, in a trap that the film has anyway or that the defect made."]}, {"charges": "+2/0", "above_valence_edge_in_hse06_ev": 4.33, "below_conduction_edge_in_hse06_ev": 0.46, "above_valence_edge_in_r2scan_ev": 3.43}], "vertical_levels": [{"from_charge": "0", "to_charge": "+1", "above_valence_edge_in_hse06_ev": 1.66, "below_conduction_edge_in_hse06_ev": 3.13}], "states_in_hse06": [{"charge": "+2", "unpaired_electrons": 0, "lowest_of_the_charges_tried_at_fermi_levels": "below 4.33 eV", "formation_energy_in_r2scan_ev": -5.52, "correction_included_in_hse06_ev": 0.45, "bonds_of_the_added_Zn": "O at 1.91, O at 1.92, O at 1.97, O at 2.01 Å", "unpaired_electrons_tried_in_either_method": [0], "starts": {"HSE06": 1, "r²SCAN": 10}, "largest_force_ev_per_angstrom": 0.012, "relaxed_positions_of_atoms_that_moved_over_0.15_angstrom": {"O1": [2.98, 5.84, 5.02], "O2": [9.35, 3.72, 9.42], "O4": [4.44, 11.21, 11.25], "O5": [1.92, 8.99, 4.56], "O6": [4.94, 4.58, 3.73], "O7": [8.45, 9.01, 6.24], "O8": [10.29, 10.81, 3.01], "O10": [2.55, 10.6, 2.51], "O12": [9.08, 3.57, 1.49], "O13": [-0.16, 4.44, 3.09], "O14": [2.31, 11.2, 6.24], "O16": [4.7, 7.15, 6.68], "O17": [4.46, 8.64, 9.99], "O18": [5.93, 9.39, 4.97], "O19": [1.08, 3.05, 0.89], "O20": [4.85, 6.11, 9.17], "O22": [9.64, 9.09, 0.75], "O23": [8.25, 2.16, 3.46], "O25": [7.96, 8.48, 3.37], "O26": [5.08, 1.23, 6.08], "O27": [9.89, -0.38, 7.65], "O29": [1.28, 6.87, 3.05], "O30": [10.39, 1.39, 1.97], "O31": [-0.17, 5.89, 8.18], "O32": [5.17, 4.32, 6.5], "O33": [0.17, 9.05, 2.06], "O34": [5.69, 2.39, 2.35], "O35": [7.99, 10.97, 2.11], "O36": [6.65, 3.7, 8.63], "O37": [2.02, 13.01, -1.18], "O38": [2.39, 6.85, 9.04], "O39": [6.89, 7.74, 8.02], "O40": [7.01, 8.18, 10.79], "O41": [7.55, 5.0, 3.19], "O42": [6.98, 4.01, 0.54], "O43": [9.61, 0.05, 10.62], "O44": [5.31, 11.36, 3.1], "O45": [10.93, 4.59, 0.32], "O46": [9.58, 6.49, 2.43], "O47": [0.59, 7.24, 10.93], "O49": [2.47, 8.52, 7.22], "O50": [7.65, 11.31, 4.58], "O51": [8.14, 1.51, 8.88], "O52": [3.99, 4.19, 0.88], "O53": [3.37, 2.59, 7.09], "O54": [9.61, 7.35, 7.98], "O56": [5.64, 6.09, 11.69], "O57": [0.64, 1.04, 8.19], "O58": [3.15, -1.09, 9.28], "O59": [6.94, 10.87, 7.25], "O60": [3.23, 8.02, 1.62], "O61": [5.62, 8.92, 2.21], "O62": [0.46, -0.24, 0.17], "O64": [0.27, 9.95, 8.19], "O65": [1.29, 1.86, 5.66], "O66": [4.84, 9.53, 7.79], "O67": [6.51, 6.6, 4.88], "O68": [3.62, 1.65, 3.83], "O69": [6.93, -0.93, 9.89], "O70": [1.91, 4.29, 9.68], "O71": [7.14, 2.42, 6.6], "O72": [10.45, 1.17, 5.01], "O74": [9.58, 6.63, 10.59], "O75": [2.33, 3.95, 3.35], "Ta76": [10.54, 7.54, 1.26], "Ta77": [9.99, 10.91, 1.16], "Ta78": [0.92, 5.86, 9.64], "Ta79": [9.42, 0.61, 3.65], "Ta80": [5.68, 4.76, 10.11], "Ta81": [4.87, 5.69, 5.38], "Ta82": [9.98, 9.26, 7.27], "Ta84": [1.3, 9.53, 6.26], "Ta85": [11.08, 3.19, 1.72], "Ta86": [1.34, 5.41, 4.12], "Ta87": [8.98, 4.75, 10.8], "Ta90": [1.89, 8.76, 2.69], "Ta91": [2.89, 2.9, 10.59], "Ta92": [8.1, 7.6, 9.44], "Ta93": [5.02, 7.93, 0.77], "Ta94": [6.75, 10.03, 3.25], "Ta96": [7.32, 3.36, 2.41], "Ta98": [6.52, 9.15, 6.7], "Ta99": [3.96, 3.39, 2.66], "Ta100": [3.14, 1.35, 5.71], "Ta101": [4.21, 0.31, 2.22], "Ta102": [11.34, 0.81, 6.72], "Ta103": [8.15, 6.71, 3.9], "Ta105": [3.91, 7.72, 8.3], "Zn106": [6.88, 0.61, 5.88]}}, {"charge": "+1", "unpaired_electrons": 1, "carriers": "some trapped elsewhere in the film", "formation_energy_in_r2scan_ev": -1.86, "correction_included_in_hse06_ev": 0.27, "bonds_of_the_added_Zn": "O at 1.91, O at 1.93, O at 1.96, O at 2.02 Å", "atoms_with_most_spin": [{"atom": "Ta90", "spin": 0.56, "from_the_added_atom_angstrom": 6.7, "bonds": "O at 1.89, O at 1.92, O at 1.95, O at 2.03, O at 2.03 Å"}], "other_minima": [{"uncorrected_energy_over_this_in_hse06_ev": 0.06, "unpaired_electrons": 1}], "unpaired_electrons_tried_in_either_method": [1], "starts": {"HSE06": 3, "r²SCAN": 19}, "largest_force_ev_per_angstrom": 0.015, "relaxed_positions_of_atoms_that_moved_over_0.15_angstrom": {"O2": [9.32, 3.82, 9.5], "O4": [4.44, 11.22, 11.21], "O5": [1.88, 9.08, 4.51], "O6": [4.86, 4.58, 3.69], "O7": [8.48, 9.08, 6.2], "O8": [10.36, 10.76, 3.03], "O10": [2.52, 10.57, 2.44], "O12": [9.06, 3.49, 1.44], "O13": [-0.21, 4.39, 3.09], "O14": [2.33, 11.23, 6.25], "O16": [4.64, 7.07, 6.69], "O18": [5.94, 9.35, 4.95], "O19": [1.02, 3.02, 0.83], "O20": [4.82, 6.14, 9.21], "O22": [9.68, 9.06, 0.77], "O23": [8.24, 2.0, 3.4], "O25": [7.94, 8.39, 3.33], "O26": [5.11, 1.27, 6.05], "O27": [9.9, -0.35, 7.65], "O29": [1.47, 6.7, 3.03], "O30": [10.41, 1.34, 2.0], "O31": [-0.16, 5.95, 8.14], "O32": [5.25, 4.29, 6.48], "O33": [-0.08, 8.61, 2.39], "O34": [5.66, 2.35, 2.35], "O35": [8.04, 10.89, 2.11], "O37": [1.99, 13.03, -1.2], "O38": [2.36, 6.91, 9.04], "O39": [6.89, 7.75, 7.93], "O42": [6.94, 4.09, 0.62], "O43": [9.66, 0.01, 10.61], "O44": [5.31, 11.29, 3.05], "O45": [10.92, 4.7, 0.41], "O46": [9.13, 6.26, 2.07], "O47": [0.55, 7.39, 10.88], "O49": [2.47, 8.54, 7.17], "O50": [7.64, 11.25, 4.57], "O51": [8.2, 1.54, 8.97], "O52": [3.95, 4.19, 0.87], "O53": [3.4, 2.6, 7.09], "O56": [5.61, 6.1, 11.72], "O57": [0.63, 1.03, 8.22], "O58": [3.16, -1.08, 9.22], "O59": [6.96, 10.93, 7.25], "O60": [3.19, 8.02, 1.46], "O61": [5.61, 8.87, 2.18], "O62": [0.51, -0.31, 0.2], "O63": [7.46, 5.75, 9.82], "O64": [0.23, 9.95, 8.21], "O65": [1.3, 1.89, 5.68], "O66": [4.86, 9.54, 7.73], "O67": [6.44, 6.58, 4.78], "O68": [3.61, 1.59, 3.82], "O69": [6.95, -0.91, 9.87], "O70": [1.87, 4.36, 9.72], "O71": [7.2, 2.41, 6.68], "O72": [10.4, 1.16, 5.06], "O74": [9.6, 6.66, 10.41], "O75": [2.28, 3.81, 3.35], "Ta76": [10.46, 7.45, 1.27], "Ta77": [10.03, 10.88, 1.16], "Ta78": [0.88, 5.93, 9.63], "Ta79": [9.46, 0.52, 3.67], "Ta80": [5.64, 4.79, 10.14], "Ta81": [4.84, 5.65, 5.37], "Ta82": [10.0, 9.29, 7.27], "Ta84": [1.29, 9.55, 6.18], "Ta85": [11.03, 3.17, 1.71], "Ta86": [1.35, 5.3, 4.12], "Ta87": [8.93, 4.86, 10.9], "Ta90": [1.85, 8.66, 2.63], "Ta91": [2.85, 2.91, 10.57], "Ta92": [8.08, 7.6, 9.39], "Ta93": [4.99, 7.94, 0.72], "Ta94": [6.75, 9.98, 3.23], "Ta96": [7.33, 3.26, 2.41], "Ta98": [6.57, 9.21, 6.68], "Ta99": [3.94, 3.35, 2.63], "Ta100": [3.16, 1.35, 5.71], "Ta101": [4.17, 0.27, 2.2], "Ta102": [11.36, 0.85, 6.75], "Ta105": [3.88, 7.76, 8.26], "Zn106": [6.93, 0.67, 5.85]}}, {"charge": "0", "unpaired_electrons": 0, "carriers": "on or beside the defect", "lowest_of_the_charges_tried_at_fermi_levels": "above 4.33 eV", "formation_energy_in_r2scan_ev": 1.34, "bonds_of_the_added_Zn": "O at 2.02, O at 2.22, Ta at 2.79, Ta at 2.91 Å", "unpaired_electrons_tried_in_either_method": [0, 2], "starts": {"HSE06": 2, "r²SCAN": 32}, "largest_force_ev_per_angstrom": 0.024, "relaxed_positions_of_atoms_that_moved_over_0.15_angstrom": {"O12": [9.44, 3.72, 1.55], "O15": [3.35, 1.91, 1.53], "O23": [8.82, 1.48, 2.4], "O25": [7.47, 8.13, 3.39], "O26": [4.56, 1.92, 4.26], "O30": [11.3, 1.58, 1.34], "O35": [7.37, 10.63, 2.43], "O41": [7.85, 4.49, 3.56], "O44": [4.58, 10.94, 3.01], "O53": [3.76, 2.06, 6.7], "O57": [0.74, 1.02, 7.98], "O58": [3.14, -0.92, 8.88], "O61": [5.13, 8.63, 2.03], "O67": [6.58, 6.27, 5.06], "O68": [2.38, 0.55, 3.46], "O72": [9.81, 0.63, 5.26], "Ta88": [5.23, 2.63, 7.78], "Ta94": [6.11, 9.57, 3.34], "Ta96": [7.74, 3.03, 2.41], "Ta100": [2.75, 1.44, 5.13], "Ta101": [3.55, -0.11, 2.1], "Ta103": [8.06, 6.41, 3.87], "Zn106": [6.7, 1.84, 4.85]}}]}